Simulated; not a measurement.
{"formula": "AgPbAsS3", "space_group": "P2_1/c", "property": "elastic stiffness", "method": {"name": "r²SCAN, from the stresses under strains of about 1% with the atoms relaxed, at 0 K", "program": "dft", "known_error": "In our tests of r²SCAN on semiconductors and insulators without moments, the bulk modulus was typically 6% from the measured one (167 crystals), and the shear modulus 4%, mostly too high (57)."}, "notes": ["The constants are the independent ones, in Voigt's notation, with x along a and y in the plane of a and b.", "The first three moduli are a polycrystal's, as Hill's means of Reuss's and Voigt's bounds, and they give the sound speeds and the Debye temperature. The hydrostatic bulk modulus is a single crystal's, in the limit of zero pressure. The minimum conductivity is Cahill's estimate of what vibrations alone would carry in the same solid fully disordered, at high temperature, and isn't the crystal's.", "An elastically stable crystal can still have unstable vibrations.", "The values leave out spin–orbit coupling.", "The remaining notes are on the crystal's structure and ground state.", "r²SCAN puts Cu's and Ag's filled d levels too high, so such a compound's gap is typically 0.6 to 1.1 eV too narrow, and can close.", "With spin–orbit coupling a gap in r²SCAN is usually too narrow, so it needn't be nearer the real one than the gap without."], "caution": "The crystal's structure or ground state is in some doubt; see the notes after the results.", "structure": {"cell": {"a": 6.045, "b": 12.667, "c": 7.417, "beta": 90.12}, "sites": [["Ag", "4e", 0.1931, 0.2367, 0.3909], ["Pb", "4e", 0.2581, 0.5877, 0.3393], ["As", "4e", 0.2729, 0.5937, 0.8488], ["S", "4e", 0.0958, 0.1277, 0.6556], ["S", "4e", 0.2794, 0.0497, 0.1636], ["S", "4e", 0.381, 0.7159, 0.6434]], "relaxed_in": "r²SCAN", "starting_structure": "a measured one from the Crystallography Open Database"}, "values": {"bulk_modulus_GPa": 32.8, "shear_modulus_GPa": 11.7, "young_modulus_GPa": 31.4, "poisson_ratio": 0.34, "elastically_stable": true, "elastic_constants_GPa": {"C11": 54.3, "C12": 28.9, "C13": 27.1, "C22": 50.3, "C23": 28.5, "C33": 41.2, "C44": 22.5, "C55": 10.2, "C66": 10.8, "C15": -7.6, "C25": -2.9, "C35": -6.7, "C46": -2.8}, "density_g_per_cm3": 5.69, "hydrostatic_bulk_modulus_GPa": 30.7, "bulk_modulus_bounds_GPa": [30.7, 35.0], "shear_modulus_bounds_GPa": [10.7, 12.8], "universal_anisotropy_index": 1.1, "bulk_over_shear_modulus": 2.8, "young_moduli_along_x_y_z_GPa": [31.5, 27.0, 20.8], "linear_compressibilities_along_x_y_z_per_TPa": [9.53, 5.77, 17.3], "longitudinal_sound_speed_km_per_s": 2.92, "transverse_sound_speed_km_per_s": 1.44, "mean_sound_speed_km_per_s": 1.61, "debye_temperature_K": 167, "minimum_lattice_thermal_conductivity_W_per_m_K": 0.39}, "measured": ["Measured: density 5.822 g/cm³ (marrite, monoclinic, calculated from X-ray cell).", "Measured: density 5.822 g/cm³ (marrite, X-ray density)."], "ground_state": {"method": "r²SCAN", "program": "dft", "energy_above_hull_meV_per_atom": 0, "magnetic_order": "none"}, "notes_on_the_results": {"notes": ["The remaining notes are on the crystal's structure and ground state.", "The ground state's band edges weren't searched for again with spin–orbit coupling, so its gap with that may be too wide."]}, "run_times": {"this_property": ["r²SCAN relaxation in a fixed cell for the elastic constants, 9 runs (24 atoms, 36 k-points): from 21 s (5 steps) to 81 s (8 steps) on 16 vCPUs, summing to 6.3 min."]}}